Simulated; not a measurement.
{"formula": "Hg3ZnS4", "space_group": "P-43m", "property": "point defect", "of": {"defect": "S vacancy"}, "method": {"name": "DD-RSH-CAM supercell at one k-point, with the atoms held where r²SCAN+rVV10 left them after a search in PBEsol, and corrected for its size", "program": "VASP 6.6.1, with our DFT code for the band gap and the permittivities, and pydefect 0.10.1 for the correction", "known_error": "Seven anion vacancies' levels were 0.2 eV from measured ones on average."}, "notes": ["Those differ slightly, which adds to the error of any difference between the runs, and can by itself fail a check.", "Charges from +2 to −2 were calculated, in a supercell of 48 atoms whose images lie 10.0 Å apart. There, at one mean-value k-point, away from Γ, VASP relaxed 14 defect structures with PBEsol, and then, with r²SCAN+rVV10, the best at each charge that the defect held. A relaxation stops, often at its first step in the second functional, once it is predicted to gain under 4 meV more in the first or 8 meV in the second, and that gain is counted. One that runs out of steps may have up to 50 meV left. The size correction (after Kumagai and Oba) uses a static permittivity of 18.5, from our DFT code's perturbation theory with r²SCAN. That functional gives this crystal a direct gap of only 0.44 eV, so the permittivity is a rough one, from a coarse k-mesh that avoids the points of high symmetry."], "caution": "The crystal's structure or ground state is in some doubt; see the notes after the results.", "values": {"host_band_gap_eV": 1.28, "stable_charges": [2, 0], "transition_levels": [{"charges": "+2/0", "above_valence_band_eV": 1.01, "below_conduction_band_eV": 0.28}]}, "structure": {"cell": {"a": 5.757}, "sites": [["Hg", "3c", 0, 0.5, 0.5], ["Zn", "1a", 0, 0, 0], ["S", "4e", 0.2343, 0.2343, 0.2343]], "relaxed_in": "r²SCAN+rVV10", "starting_structure": "a calculated one from the Alexandria database"}, "ground_state": {"method": "r²SCAN+rVV10", "program": "our DFT code", "energy_above_hull_meV_per_atom": 42, "magnetic_order": "none"}, "notes_on_the_results": {"notes": ["VASP then ran DD-RSH-CAM on three of the defect's structures and on the perfect cell, with the atoms held. Those are the states that were stable in r²SCAN or might become so, and the hybrid hasn't tested any other charge. The valence-band top is the perfect cell's highest level, moved by r²SCAN's step from its k-point to the true top, and the gap of 1.3 eV is DD-RSH-CAM's by our DFT code. These values leave out spin–orbit coupling, which narrows the ground state's gap by 0.04 eV. DD-RSH-CAM's share of exact exchange falls from 100% at short range to 12% at long range, which is the inverse of the crystal's electronic permittivity, and is half way between at 0.4 Å.", "As the Fermi level rises through the gap, the defect's charge goes from +2 to 0. (+2/0) lies 1.01 eV above the valence-band top and 0.28 eV below the conduction-band bottom. It takes more than one electron at once (negative U), and there the charge +1 lies 0.26 eV higher by a hydrogen-like estimate. No negative state was found to be stable in the gap.", "Counting from the valence-band top, the study from r²SCAN+rVV10's energies, in HSE06's gap of 1.0 eV, has (+2/0) at 0.67 eV. That puts (+2/0) 0.38 eV below HSE06's conduction-band bottom.", "At a charge of +2, its nearest Zn (at first 2.34 Å away) moves about 0.6 Å outwards, and its 3 nearest Hg (at first 2.55 Å away) move about 0.55 Å outwards. At a charge of 0, its nearest Zn (at first 2.34 Å away) moves about 0.6 Å outwards, and its 3 nearest Hg (at first 2.55 Å away) move about 0.65 Å inwards.", "The remaining notes are on the crystal's structure and ground state.", "In r²SCAN+rVV10, a gap as narrow as this crystal's is often half the real one, or less."]}, "run_times": {"this_property": ["Our DFT code, r²SCAN DFPT permittivity and Born charges with their ground state (8 atoms, 256 k-points, further k-points of its own for the field's response): 1.7 min on 4 vCPUs (AMD EPYC 7R13).", "Our DFT code, RPA@r²SCAN dielectric matrix at one q-point with its ground state (8 atoms, 4 k-points, 796 empty bands, 150 eV screening cutoff): 12 s on 16 vCPUs (AMD EPYC).", "Our DFT code, DD-RSH-CAM single point (8 atoms, 5×5×5 k-mesh): 31 s on 16 vCPUs (AMD EPYC).", "Our DFT code, DD-RSH-CAM's screened stand-in single point with band energies (8 atoms, 5×5×5 k-mesh, bands at 2 k-points): 64 s on 16 vCPUs (AMD EPYC).", "Our DFT code, r²SCAN single point, 2 runs (8 atoms): 4 s (54 k-points) and 6 s (256 k-points) on 4 vCPUs (AMD EPYC).", "Our DFT code, r²SCAN single point with band energies, 3 runs (8 atoms): from 5 s (128 k-points, bands at 2 k-points) to 12 s (128 k-points, bands at 48 k-points) on 4 vCPUs (AMD EPYC), summing to 25 s.", "Our DFT code, HSE06 single point with band energies (8 atoms, 5×5×5 k-mesh, bands at 2 k-points): 45 s on 16 vCPUs (AMD EPYC).", "Our DFT code, r²SCAN DFPT permittivity and Born charges with their ground state (8 atoms, 54 k-points): 1.7 min on 4 vCPUs (AMD EPYC).", "Our DFT code, r²SCAN DFPT Γ-point phonons with their ground state (8 atoms, 54 k-points): 9.4 min on 4 vCPUs (AMD EPYC).", "pydefect, finite-size charge corrections, 17 runs: 2 to 3 s each on 4 vCPUs, summing to 41 s.", "Its runs, timed or not, include those on the perfect crystal, and the semilocal search for the defect's structures."]}}